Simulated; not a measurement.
{"formula": "BaZn4", "space_group": "I4/mmm", "property": "electric field gradients and quadrupole couplings", "method": {"name": "r²SCAN", "program": "dft", "known_error": "In our tests on 74 crystals, 83 quadrupole couplings of various elements lay typically 10% from the measured ones, and within 25% four times in five, though small ones can be far off."}, "notes": ["The gradients are for atoms at rest. Vzz is the tensor's principal value of largest size. A coupling is the size of eQVzz/h, for the isotope's tabulated quadrupole moment Q (Stone, IAEA, INDC(NDS)-0833, 2021). A site's number counts its element's sites in the structure's order."], "caution": "Some of these results are doubtful; see the notes after them.", "values": {"sites": {"Ba": {"Vzz_1e21_V_per_m2": -3.62, "asymmetry": 0.0, "isotope": "137Ba", "quadrupole_coupling_size_MHz": 20.7, "highest_NQR_line_MHz": 10.3}, "Zn1": {"Vzz_1e21_V_per_m2": 0.85, "asymmetry": 0.0, "Vzz_axis": "along c", "isotope": "67Zn", "quadrupole_coupling_size_MHz": 2.51, "highest_NQR_line_MHz": 0.753}, "Zn2": {"Vzz_1e21_V_per_m2": 0.98, "asymmetry": 0.0, "Vzz_axis": "along c", "isotope": "67Zn", "quadrupole_coupling_size_MHz": 2.9, "highest_NQR_line_MHz": 0.871}}}, "structure": {"cell": {"a": 4.485, "c": 10.945}, "sites": [["Ba", "2a", 0, 0, 0], ["Zn", "4d", 0, 0.5, 0.25], ["Zn", "4e", 0, 0, 0.3666]], "relaxed_in": "r²SCAN", "starting_structure": "a calculated one from the Open Quantum Materials Database"}, "ground_state": {"method": "r²SCAN", "program": "dft", "energy_above_hull_meV_per_atom": 60, "magnetic_order": "none"}, "notes_on_the_results": {"notes": ["At Ba, a coarser mesh of k-points may change the gradient by up to a quarter, or by 0.04 × 10²¹ V/m² where it is small."]}, "run_times": {"this_property": ["r²SCAN single point with electric field gradients, 2 runs (5 atoms): 16 s (1,600 k-points) and 32 s (3,888 k-points) on 4 vCPUs (AMD EPYC)."]}}